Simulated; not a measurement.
{"formula": "Zr5C3As2", "space_group": "R-3m", "property": "electric field gradients and quadrupole couplings", "method": {"name": "r²SCAN", "program": "dft", "known_error": "In our tests on 74 crystals, 83 quadrupole couplings of various elements lay typically 10% from the measured ones, and within 25% four times in five, though small ones can be far off."}, "notes": ["The gradients are for atoms at rest. Vzz is the tensor's principal value of largest size. A coupling is the size of eQVzz/h, for the isotope's tabulated quadrupole moment Q (Stone, IAEA, INDC(NDS)-0833, 2021). A site's number counts its element's sites in the structure's order."], "structure": {"cell": {"a": 3.46, "c": 45.658}, "sites": [["Zr", "3a", 0, 0, 0], ["Zr", "6c", 0, 0, 0.1944], ["Zr", "6c", 0, 0, 0.277], ["C", "3b", 0, 0, 0.5], ["C", "6c", 0, 0, 0.3636], ["As", "6c", 0, 0, 0.0979]], "relaxed_in": "r²SCAN", "starting_structure": "a calculated one, made by putting other elements into a structure from the Materials Project or the Crystallography Open Database and relaxing it with the learned potential PET-OMat"}, "values": {"sites": {"Zr1": {"Vzz_1e21_V_per_m2": -0.56, "asymmetry": 0.0, "isotope": "91Zr", "quadrupole_coupling_size_MHz": 2.4, "highest_NQR_line_MHz": 0.72}, "Zr2": {"Vzz_1e21_V_per_m2": -0.87, "asymmetry": 0.0, "isotope": "91Zr", "quadrupole_coupling_size_MHz": 3.7, "highest_NQR_line_MHz": 1.11}, "Zr3": {"Vzz_1e21_V_per_m2": 0.54, "asymmetry": 0.0, "isotope": "91Zr", "quadrupole_coupling_size_MHz": 2.3, "highest_NQR_line_MHz": 0.691}, "C1": {"Vzz_1e21_V_per_m2": 0.16, "asymmetry": 0.0}, "C2": {"Vzz_1e21_V_per_m2": 0.3, "asymmetry": 0.0}, "As": {"Vzz_1e21_V_per_m2": -3.59, "asymmetry": 0.0, "Vzz_axis": "along c", "isotope": "75As", "quadrupole_coupling_size_MHz": 27.0, "highest_NQR_line_MHz": 13.5}}}, "ground_state": {"method": "r²SCAN", "program": "dft", "energy_above_hull_meV_per_atom": 16, "magnetic_order": "none"}, "notes_on_the_results": {"notes": ["By Löwdin's projections, As's p orbital along the axis of Vzz holds 1.34 electrons, and the two across it 1.27 each on average. These counts move charge from anions to cations, so they compare only between sites with like neighbours, and to about 0.03 electron. In our tests an imbalance of under 0.2 electron followed the gradient poorly.", "At Zr1, Zr2, Zr3, C1 and C2, a coarser mesh of k-points may change the gradient by up to a quarter, or by 0.04 × 10²¹ V/m² where it is small."]}, "run_times": {"this_property": ["r²SCAN single point with electric field gradients, 2 runs (10 atoms): 9 s (1,323 k-points) and 18 s (2,704 k-points) on 16 vCPUs.", "r²SCAN single point (10 atoms, 675 k-points): 19 s on 4 vCPUs (AMD EPYC).", "Together these used 8.5 vCPU-minutes."]}}